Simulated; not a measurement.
{"series": "Crystals in C2/m with 2+2 P and 2 X in the primitive cell: Hall coefficients", "what_changes": "the element X, and at times its site or the structure's type", "about": "These values are gathered from the members' own records, and the series may have further members that aren't given here. A pair of members is compared in the methods that have both. The methods disagree on it if two put it in opposite orders, each by more than any stated margin, and it's otherwise too close to tell if one is within that margin. Signs are counted likewise. A percentage is null where the mean size is within the margin. Agreement between methods doesn't show that they're right.", "quantities": [{"quantity": "the mean weak-field Hall coefficient at 295 K, for equal mean free paths, in 1e-10 m³/C", "methods_and_checks": ["Plane-wave PAW DFT, on perfect crystals at zero pressure, some of which may really be disordered, or stable only at another pressure or temperature. The main method is r²SCAN. Every method takes the main one's 0 K lattice. The transport is semiclassical, and the scattering isn't calculated: all states are assumed to have equal paths. The mean is a third of the Hall tensor's trace, and is negative for electrons. Our Hall coefficients missed their lab check, which was fixed beforehand for equal paths. In 15 nonmagnetic compounds at room temperature, two of them silicides and none an aluminide, the main method's differed from the measured ones by a median 59%, with one sign wrong, and 5 of 14 elements' signs were wrong too. For equal times the compounds' differed by 57%, with no sign wrong. With the phonons' own scattering they differed by 39%, with no sign wrong, in the 14 that gave a value. Most of the measurements are of films or were read off figures, and three doubtful ones were left out. Other studies of three of our worst misses, which we looked for only afterwards, differ from those used by up to tenfold and lie nearer to ours, so these figures may overstate our errors up to twofold."], "members": [{"member": "VP2 (C2/m)", "note": "In HSE06 its Fermi surface is small, so a slight shift of its bands or slight doping could change these values greatly. For a field along at least one axis, the Hall coefficient's sign depends on the scattering. In r²SCAN its bands' parts of the mean Hall coefficient for equal paths nearly cancel, so unequal scattering could change even its sign.", "r²SCAN": -4.48, "PBEsol": -6.46, "LAK": -2.66, "HSE06": 14.6}, {"member": "CrP2 (C2/m)", "note": "In HSE06 the program warned of a possible lower state, with a gap or unpaired spins, though true metals can get that warning too. None was searched for. For a field along at least one axis, the Hall coefficient's sign depends on the scattering. In r²SCAN its bands' parts of the mean Hall coefficient for equal paths nearly cancel, so unequal scattering could change even its sign. In r²SCAN its ρλ differs 3.1-fold between directions, so a polycrystal's Hall coefficient can lie far from this mean.", "r²SCAN": -0.138, "PBEsol": -0.022, "LAK": -0.42, "HSE06": 1.51}, {"member": "WP2 (C2/m)", "note": "For a field along at least one axis, the Hall coefficient's sign depends on the scattering. In r²SCAN its bands' parts of the mean Hall coefficient for equal paths nearly cancel, so unequal scattering could change even its sign. In r²SCAN its ρλ differs 2.9-fold between directions, so a polycrystal's Hall coefficient can lie far from this mean.", "r²SCAN": -3.56, "PBEsol": -2.73, "LAK": -3.06, "HSE06": -3.91, "r²SCAN with spin–orbit coupling": -4.52}], "agreement": {"margin": 0.05, "all methods": {"on_each_member's_sign": {"agree": 1, "disagree": 2}, "on_each_pair's_order": {"agree": 1, "disagree": 2}}, "PBEsol against r²SCAN": {"on_each_member's_sign": {"agree": 2, "disagree": 0, "too_close_to_tell": 1}, "on_each_pair's_order": {"agree": 3, "disagree": 0}, "mean_difference": -0.345, "mean_absolute_difference_as_percent_of_the_mean_size": 35.8, "mean_absolute_difference_in_changes_between_members_as_percent_of_their_mean_size": 64.7}, "LAK against r²SCAN": {"on_each_member's_sign": {"agree": 3, "disagree": 0}, "on_each_pair's_order": {"agree": 2, "disagree": 1}, "mean_difference": 0.679, "mean_absolute_difference_as_percent_of_the_mean_size": 31.8, "mean_absolute_difference_in_changes_between_members_as_percent_of_their_mean_size": 48.4}, "HSE06 against r²SCAN": {"on_each_member's_sign": {"agree": 1, "disagree": 2}, "on_each_pair's_order": {"agree": 1, "disagree": 2}, "mean_difference": 6.79, "mean_absolute_difference_as_percent_of_the_mean_size": 257.7, "mean_absolute_difference_in_changes_between_members_as_percent_of_their_mean_size": 447.5}}}, {"quantity": "the mean weak-field Hall coefficient at 295 K, for equal relaxation times, in 1e-10 m³/C", "methods_and_checks": ["Plane-wave PAW DFT, on perfect crystals at zero pressure, some of which may really be disordered, or stable only at another pressure or temperature. The main method is r²SCAN. Every method takes the main one's 0 K lattice. The transport is semiclassical, and the scattering isn't calculated: all states are assumed to have equal times. The mean is a third of the Hall tensor's trace, and is negative for electrons. Our Hall coefficients missed their lab check, which was fixed beforehand for equal paths. In 15 nonmagnetic compounds at room temperature, two of them silicides and none an aluminide, the main method's differed from the measured ones by a median 59%, with one sign wrong, and 5 of 14 elements' signs were wrong too. For equal times the compounds' differed by 57%, with no sign wrong. With the phonons' own scattering they differed by 39%, with no sign wrong, in the 14 that gave a value. Most of the measurements are of films or were read off figures, and three doubtful ones were left out. Other studies of three of our worst misses, which we looked for only afterwards, differ from those used by up to tenfold and lie nearer to ours, so these figures may overstate our errors up to twofold."], "members": [{"member": "VP2 (C2/m)", "note": "In HSE06 its Fermi surface is small, so a slight shift of its bands or slight doping could change these values greatly. For a field along at least one axis, the Hall coefficient's sign depends on the scattering. In r²SCAN its bands' parts of the mean Hall coefficient for equal paths nearly cancel, so unequal scattering could change even its sign.", "r²SCAN": -52.7, "PBEsol": -23.6, "LAK": -62.0, "HSE06": -109.0}, {"member": "CrP2 (C2/m)", "note": "In HSE06 the program warned of a possible lower state, with a gap or unpaired spins, though true metals can get that warning too. None was searched for. For a field along at least one axis, the Hall coefficient's sign depends on the scattering. In r²SCAN its bands' parts of the mean Hall coefficient for equal paths nearly cancel, so unequal scattering could change even its sign. In r²SCAN its ρλ differs 3.1-fold between directions, so a polycrystal's Hall coefficient can lie far from this mean.", "r²SCAN": -6.29, "PBEsol": -3.38, "LAK": -8.48, "HSE06": -25.5}, {"member": "WP2 (C2/m)", "note": "For a field along at least one axis, the Hall coefficient's sign depends on the scattering. In r²SCAN its bands' parts of the mean Hall coefficient for equal paths nearly cancel, so unequal scattering could change even its sign. In r²SCAN its ρλ differs 2.9-fold between directions, so a polycrystal's Hall coefficient can lie far from this mean.", "r²SCAN": -6.34, "PBEsol": -6.13, "LAK": -6.3, "HSE06": -8.89, "r²SCAN with spin–orbit coupling": -6.43}], "agreement": {"margin": 0.05, "all methods": {"on_each_member's_sign": {"agree": 3, "disagree": 0}, "on_each_pair's_order": {"agree": 2, "disagree": 1}}, "PBEsol against r²SCAN": {"on_each_member's_sign": {"agree": 3, "disagree": 0}, "on_each_pair's_order": {"agree": 2, "disagree": 0, "too_close_to_tell": 1}, "mean_difference": 10.7, "mean_absolute_difference_as_percent_of_the_mean_size": 49.3, "mean_absolute_difference_in_changes_between_members_as_percent_of_their_mean_size": 62.2}, "LAK against r²SCAN": {"on_each_member's_sign": {"agree": 3, "disagree": 0}, "on_each_pair's_order": {"agree": 2, "disagree": 0, "too_close_to_tell": 1}, "mean_difference": -3.82, "mean_absolute_difference_as_percent_of_the_mean_size": 17.6, "mean_absolute_difference_in_changes_between_members_as_percent_of_their_mean_size": 20.1}, "HSE06 against r²SCAN": {"on_each_member's_sign": {"agree": 3, "disagree": 0}, "on_each_pair's_order": {"agree": 2, "disagree": 0, "too_close_to_tell": 1}, "mean_difference": -26.0, "mean_absolute_difference_as_percent_of_the_mean_size": 119.5, "mean_absolute_difference_in_changes_between_members_as_percent_of_their_mean_size": 115.8}}}, {"quantity": "the mean weak-field Hall coefficient at 295 K, for the phonons' own scattering, in 1e-10 m³/C", "methods_and_checks": ["Plane-wave PAW DFT, on perfect crystals at zero pressure, some of which may really be disordered, or stable only at another pressure or temperature. The main method is r²SCAN. The linearised Boltzmann equation was solved at 295 K, at each functional's own 0 K lattice and without spin–orbit coupling, with harmonic phonons and their couplings from density-functional perturbation theory. It leaves out thermal expansion, anharmonicity, defects and all other scattering. The mean is a third of the Hall tensor's trace, and is negative for electrons. Our Hall coefficients missed their lab check, which was fixed beforehand for equal paths. In 15 nonmagnetic compounds at room temperature, two of them silicides and none an aluminide, the main method's differed from the measured ones by a median 59%, with one sign wrong, and 5 of 14 elements' signs were wrong too. For equal times the compounds' differed by 57%, with no sign wrong. With the phonons' own scattering they differed by 39%, with no sign wrong, in the 14 that gave a value. Most of the measurements are of films or were read off figures, and three doubtful ones were left out. Other studies of three of our worst misses, which we looked for only afterwards, differ from those used by up to tenfold and lie nearer to ours, so these figures may overstate our errors up to twofold."], "members": [{"member": "VP2 (C2/m)", "note": "In HSE06 its Fermi surface is small, so a slight shift of its bands or slight doping could change these values greatly.", "r²SCAN": -81.3}, {"member": "CrP2 (C2/m)", "note": "In HSE06 the program warned of a possible lower state, with a gap or unpaired spins, though true metals can get that warning too. None was searched for. In r²SCAN its ρλ differs 3.1-fold between directions, so a polycrystal's Hall coefficient can lie far from this mean.", "r²SCAN": -4.0}, {"member": "WP2 (C2/m)", "note": "In r²SCAN its ρλ differs 2.9-fold between directions, so a polycrystal's Hall coefficient can lie far from this mean.", "r²SCAN": -4.17}]}, {"quantity": "the transverse magnetoresistance at 295 K, in 10 T and for a path of 10 nm, in %", "methods_and_checks": ["Plane-wave PAW DFT, on perfect crystals at zero pressure, some of which may really be disordered, or stable only at another pressure or temperature. The main method is r²SCAN. Every method takes the main one's 0 K lattice. The transport is semiclassical, and the scattering isn't calculated: all states are assumed to have equal paths. It's a mean over three axes at right angles, and has no lab check."], "members": [{"member": "VP2 (C2/m)", "note": "In HSE06 its Fermi surface is small, so a slight shift of its bands or slight doping could change these values greatly.", "r²SCAN": 4.4, "PBEsol": 4.3, "LAK": 4.2, "HSE06": 5.4}, {"member": "CrP2 (C2/m)", "note": "In HSE06 the program warned of a possible lower state, with a gap or unpaired spins, though true metals can get that warning too. None was searched for.", "r²SCAN": 0.33, "PBEsol": 0.39, "LAK": 0.32, "HSE06": 0.47}, {"member": "WP2 (C2/m)", "r²SCAN": 1.0, "PBEsol": 1.2, "LAK": 1.1, "HSE06": 1.3, "r²SCAN with spin–orbit coupling": 1.0}], "agreement": {"margin": 0.01, "all methods": {"on_each_member's_sign": {"agree": 3, "disagree": 0}, "on_each_pair's_order": {"agree": 3, "disagree": 0}}, "PBEsol against r²SCAN": {"on_each_member's_sign": {"agree": 3, "disagree": 0}, "on_each_pair's_order": {"agree": 3, "disagree": 0}, "mean_difference": 0.0533, "mean_absolute_difference_as_percent_of_the_mean_size": 6.3, "mean_absolute_difference_in_changes_between_members_as_percent_of_their_mean_size": 7.4}, "LAK against r²SCAN": {"on_each_member's_sign": {"agree": 3, "disagree": 0}, "on_each_pair's_order": {"agree": 3, "disagree": 0}, "mean_difference": -0.0367, "mean_absolute_difference_as_percent_of_the_mean_size": 5.4, "mean_absolute_difference_in_changes_between_members_as_percent_of_their_mean_size": 7.4}, "HSE06 against r²SCAN": {"on_each_member's_sign": {"agree": 3, "disagree": 0}, "on_each_pair's_order": {"agree": 3, "disagree": 0}, "mean_difference": 0.48, "mean_absolute_difference_as_percent_of_the_mean_size": 25.1, "mean_absolute_difference_in_changes_between_members_as_percent_of_their_mean_size": 21.1}}}]}